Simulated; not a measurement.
{"formula": "Ba2B10O17", "space_group": "P-1", "property": "relaxed structure and ground state", "method": {"name": "MS2", "program": "VASP 6.6.1", "in_general": "The crystal is relaxed with density functional theory in VASP, a plane-wave PAW code, using MS2, a meta-GGA functional, with spin. DFT starts from a learned potential's guess (PET-MAD or PET-OMat) where that lies near the starting structure, and from the starting structure too where the guess goes far. A few collinear magnetic orders are tried wherever a moment survives, and the relaxation keeps the starting symmetry unless such an order lowers it. All this is at 0 K, for perfectly ordered crystals, without zero-point energy, spin–orbit coupling, a Hubbard U or long-range dispersion forces. VASP gives the energies, forces and stresses, and our own optimiser moves the atoms and the cell, with the stress corrected for the finite cutoff. In our tests, runs on one structure settled in states up to 0.17 eV per atom apart, and volumes were up to 8% too small."}, "structure": {"cell": {"a": 6.714, "b": 9.978, "c": 10.153, "alpha": 75.41, "beta": 82.61, "gamma": 72.84}, "sites": [["Ba", "2i", 0.2287, 0.4796, 0.2136], ["Ba", "2i", 0.2464, 0.0251, 0.2798], ["B", "2i", 0.0138, 0.7668, 0.4744], ["B", "2i", 0.1317, 0.2451, 0.9785], ["B", "2i", 0.224, 0.7115, 0.8845], ["B", "2i", 0.2347, 0.5036, 0.5328], ["B", "2i", 0.2464, 0.107, 0.6978], ["B", "2i", 0.2813, 0.9871, 0.9522], ["B", "2i", 0.2729, 0.7945, 0.63], ["B", "2i", 0.2978, 0.3885, 0.7845], ["B", "2i", 0.3582, 0.2451, 0.478], ["B", "2i", 0.5166, 0.7268, 0.0071], ["O", "2i", 0.0496, 0.1345, 0.6602], ["O", "2i", 0.0838, 0.679, 0.9869], ["O", "2i", 0.1471, 0.0907, 0.0105], ["O", "2i", 0.1205, 0.6233, 0.4486], ["O", "2i", 0.1609, 0.3073, 0.8314], ["O", "2i", 0.1568, 0.7721, 0.7542], ["O", "2i", 0.1678, 0.2331, 0.4301], ["O", "2i", 0.167, 0.8269, 0.5154], ["O", "2i", 0.2461, 0.4975, 0.6687], ["O", "2i", 0.2779, 0.269, 0.0569], ["O", "2i", 0.3229, 0.0053, 0.8138], ["O", "2i", 0.382, 0.8633, 0.0374], ["O", "2i", 0.3466, 0.396, 0.4714], ["O", "2i", 0.3989, 0.1569, 0.6151], ["O", "2i", 0.4277, 0.6743, 0.9124], ["O", "2i", 0.4746, 0.798, 0.6251], ["O", "2i", 0.4604, 0.3784, 0.8563]], "relaxed_in": "MS2", "starting_structure": "a measured one from the Crystallography Open Database", "before_relaxation": {"space_group": "P-1", "cell": {"a": 6.713, "b": 9.87, "c": 10, "alpha": 76.86, "beta": 83.2, "gamma": 73.33}, "sites": [["Ba", "2i", 0.2269, 0.4766, 0.2026], ["Ba", "2i", 0.2517, 0.0198, 0.2783], ["B", "2i", 0.0182, 0.7677, 0.4733], ["B", "2i", 0.1418, 0.2532, 0.9828], ["B", "2i", 0.2059, 0.7041, 0.8825], ["B", "2i", 0.2378, 0.5043, 0.5288], ["B", "2i", 0.2439, 0.1106, 0.6989], ["B", "2i", 0.2587, 0.995, 0.9553], ["B", "2i", 0.2772, 0.8027, 0.6299], ["B", "2i", 0.3035, 0.3872, 0.7813], ["B", "2i", 0.3543, 0.2433, 0.4757], ["B", "2i", 0.487, 0.7331, 0.0173], ["O", "2i", 0.0475, 0.135, 0.6623], ["O", "2i", 0.0517, 0.6559, 0.9628], ["O", "2i", 0.123, 0.1037, 0.0101], ["O", "2i", 0.1233, 0.6236, 0.4456], ["O", "2i", 0.1565, 0.3162, 0.8349], ["O", "2i", 0.157, 0.7825, 0.7529], ["O", "2i", 0.1627, 0.2303, 0.429], ["O", "2i", 0.1735, 0.8308, 0.5133], ["O", "2i", 0.248, 0.4976, 0.6664], ["O", "2i", 0.3154, 0.2558, 0.0539], ["O", "2i", 0.3202, 0.0135, 0.8183], ["O", "2i", 0.3457, 0.8702, 0.0435], ["O", "2i", 0.3471, 0.3961, 0.4653], ["O", "2i", 0.3942, 0.1611, 0.6153], ["O", "2i", 0.3974, 0.6653, 0.9311], ["O", "2i", 0.4782, 0.8061, 0.6269], ["O", "2i", 0.4793, 0.3664, 0.8446]]}}, "values": {"volume_Å3_per_atom": 10.83, "density_g_per_cm3": 3.46, "formation_energy_eV_per_atom": -2.634, "band_gap_eV": 6.19, "least_direct_gap_eV": 6.21, "magnetic_order": "none"}, "measured": ["Measured at an unlisted temperature: a = 6.713 Å, b = 9.870 Å, c = 10.000 Å, α = 76.86°, β = 83.20° and γ = 73.33° (Liu et al., Dalton Transactions, 2014; COD 7031260). The relaxed volume is 1.7% larger. In the measured cell, the relaxed fractional coordinates put the farthest atom 0.47 Å from its measured place."], "notes_on_the_results": {"notes": ["Relaxed Ba₂B₁₀O₁₇: space group P-1, 58 atoms in the primitive cell, 10.83 Å³ per atom, 3.46 g/cm³", "Neighbours: Ba1 and Ba2 have 10 O at 2.69 to 3.29 Å [1 more O at 3.44 to 3.52 Å]. B1, B2, B9 and B10 have 4 O at 1.45 to 1.51 Å. B3, B4, B5, B6, B7 and B8 have 3 O at 1.35 to 1.40 Å. O1, O2, O3, O4, O5, O6, O8, O11, O13, O14, O15 and O17 have 2 B at 1.35 to 1.51 Å (117 to 138° apart) and 1 Ba at 2.69 to 2.99 Å. O7 and O10 have 2 B at 1.45 to 1.47 Å (118° apart) and 2 Ba at 2.77 to 2.95 Å. O9 and O12 have 2 B at 1.36 to 1.48 Å (130 to 135° apart) and 1 Ba at 3.17 to 3.22 Å. O16 has 2 B at 1.36 and 1.48 Å (127° apart) and 2 Ba at 3.10 and 3.29 Å. The shortest Ba–B distance is 3.11 Å.", "DFT ends in this structure from a learned potential's guess, which lay near the starting structure.", "Formation energy: −2.634 eV per atom, from bcc Ba (space group Im-3m), α-rhombohedral B (space group R-3m) and O₂ molecules.", "Magnetism: no moments survive from a start with parallel spins.", "Band gap (MS2): 6.19 eV, indirect, from the zone-boundary point k = (0.5, 0, 0) to Γ. The least direct gap is 6.21 eV, at Γ. Here k is in the reciprocal axes of the conventional cell."]}, "run_times": {"this_calculation": ["The learned potential PET-MAD, first guess at the structure, which DFT may not use (58 atoms): 33 s on 4 vCPUs (AMD EPYC).", "VASP, MS2 single point, 2 runs (58 atoms): 11 min (12 k-points, spin-polarised, light settings) and 15 min (40 k-points) on 16 vCPUs (AMD EPYC).", "The learned potential PET-OMat, finite-difference Hessian to precondition DFT's relaxation (58 atoms): 25 s on 4 vCPUs (Intel Xeon).", "VASP, MS2 relaxation (58 atoms, 12 k-points, 11 steps): 52 min on 16 vCPUs (AMD EPYC).", "VASP, MS2 single point with band energies (58 atoms, 18 k-points, bands at 121 k-points): 96 min on 16 vCPUs (AMD EPYC).", "Together these used 46 vCPU-hours."]}}